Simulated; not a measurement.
{"formula": "Li4Ga3Si3O12Cl", "space_group": "P-43n", "property": "dielectric response", "method": {"name": "r²SCAN perturbation theory, at 0 K", "program": "dft", "known_error": "In our tests against measurements, in r²SCAN, electronic permittivities of main-group and closed-shell compounds were typically 4% too high (65 crystals), and static ones under 20 were 4% off (85, mostly measured at room temperature)."}, "notes": ["The indices and the reflectance, at normal incidence, hold well below the gap and above the vibrations, and the polarisability is by Clausius and Mossotti's relation.", "Tensors have x along a and y in the plane of a and b, and a Born tensor is that of the atom at its site's listed position, with a row for each direction of the field.", "The listed frequencies are harmonic, at Γ and transverse, with each degenerate set given once. Stability away from Γ wasn't calculated.", "The static permittivity is for a cell that keeps its shape, so it leaves out any part from a piezoelectric strain.", "The remaining notes are on the crystal's structure and ground state.", "The gap in r²SCAN is typically 20 to 30% too narrow, by our tests."], "values": {"static_permittivity": 5.39, "electronic_permittivity": 2.52, "ionic_permittivity": 2.87, "refractive_index": 1.59, "principal_refractive_indices": [1.586, 1.586, 1.586], "birefringence": 0.0, "reflectance_below_the_gap": 0.051, "electronic_polarisability_Å3_per_formula_unit": 24.6, "static_permittivity_tensor": [[5.39, 0, 0], [0, 5.39, 0], [0, 0, 5.39]], "electronic_permittivity_tensor": [[2.52, 0, 0], [0, 2.52, 0], [0, 0, 2.52]], "born_charges_e": [{"site": "Li", "mean": 1.07, "tensor": [[1.07, 0.01, 0], [0, 1.07, 0.01], [0.01, 0, 1.07]]}, {"site": "Ga", "mean": 2.69, "tensor": [[3.02, 0, 0], [0, 2.53, 0.25], [0, -0.25, 2.53]]}, {"site": "Si", "mean": 3.0, "tensor": [[3.33, 0, 0], [0, 2.83, -0.49], [0, 0.49, 2.83]]}, {"site": "O", "mean": -1.69, "tensor": [[-1.46, 0.08, 0.03], [0.26, -1.8, -0.63], [0.05, -0.66, -1.82]]}, {"site": "Cl", "mean": -1.04}], "infrared_active_frequencies_cm-1": [99, 118, 148, 178, 234, 257, 290, 327, 353, 376, 414, 468, 598, 654, 664, 909, 924, 940], "permittivity_that_each_adds": [0.12, 0.18, 0.01, 0.0, 0.23, 0.01, 0.63, 0.08, 0.22, 0.43, 0.13, 0.12, 0.09, 0.08, 0.08, 0.29, 0.14, 0.03], "other_optical_frequencies_cm-1": [104, 120, 133, 147, 152, 169, 203, 252, 268, 277, 281, 289, 307, 322, 328, 353, 362, 400, 400, 401, 426, 510, 513, 534, 545, 552, 606, 628, 637, 667, 898, 902, 905, 913, 944, 996, 1019], "highest_polar_longitudinal_frequency_cm-1": 1012}, "structure": {"cell": {"a": 8.495}, "sites": [["Li", "8e", 0.171, 0.171, 0.171], ["Ga", "6c", 0.25, 0.5, 0], ["Si", "6d", 0.25, 0, 0.5], ["O", "24i", 0.0998, 0.3739, 0.6453], ["Cl", "2a", 0, 0, 0]], "relaxed_in": "r²SCAN", "starting_structure": "a calculated one from the Materials Project"}, "ground_state": {"method": "r²SCAN", "program": "dft", "energy_above_hull_meV_per_atom": 5, "magnetic_order": "none"}, "notes_on_the_results": {"notes": ["Of the 2.87 that the ions add to the mean permittivity, 0.63 comes from the vibration at 290 cm⁻¹ (kinetic energy 50% O, 31% Li and 14% Ga), 0.43 from that at 376 cm⁻¹ (43% O, 24% Li, 21% Si and 11% Ga) and 0.29 from that at 909 cm⁻¹ (64% O and 36% Si). The lowest vibration that adds 0.1 or more is at 99 cm⁻¹ (45% Ga, 35% O and 11% Si), and adds 0.12. The polar vibrations' mean frequency, weighted by what each adds and taken over inverse squares, is 251 cm⁻¹.", "The lowest optical vibration's kinetic energy is 45% Ga, 35% O and 11% Si, and the highest one's 62% O and 38% Si."]}, "run_times": {"this_property": ["r²SCAN DFPT Γ-point phonons, permittivity and Born charges with their ground state (46 atoms, 3×3×3 k-mesh, further k-points of its own for the field's response): 4.3 min on 4 vCPUs (Intel Xeon 6975P-C)."]}}